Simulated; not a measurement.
{"formula": "CdInNpCl6", "space_group": "P-31c", "property": "magnetic ground state among collinear orders", "method": {"name": "r²SCAN+U (U = 1 eV on Np)", "program": "dft", "known_error": "Our tests don't give its error for the magnetic order of a compound of Np or Pu, and it can choose the wrong order, or give one to a crystal that really has none."}, "notes": ["The moments are spins alone, and a site's is that within a sphere whose radius is about 0.4 of its atom's shortest bond.", "The values with spin–orbit coupling rest on a further run, with no atom moved and the spins started along c. All the others leave it out. A small change in an actinide's spin doesn't show that the coupling matters little.", "The moments on neptunium are the spins alone, without the orbital moment, which opposes the spin and is usually as large or larger. The real moments on neptunium, and their order, may be quite different, or they may vanish.", "With spin–orbit coupling a gap in r²SCAN+U is usually too narrow, so it needn't be nearer the real one than the gap without."], "caution": "Some of these results are doubtful; see the notes after them.", "structure": {"cell": {"a": 7.09, "c": 13.399}, "sites": [["Cd", "2c", "1/3", "2/3", 0.25], ["In", "2b", 0, 0, 0], ["Np", "2d", "2/3", "1/3", 0.25], ["Cl", "12i", 0.0134, 0.3741, 0.1379]], "relaxed_in": "r²SCAN+U (U = 1 eV on Np)", "starting_structure": "a calculated one from the Alexandria database"}, "values": {"magnetic_order": "ferromagnetic", "kind_of_order_is_decided_in_this_method": false, "net_moment_μB_per_formula_unit": 4.0, "magnetisation_T": 0.16, "site_moments_μB": {"Np": 3.71}, "with_spin_orbit": {"sizes_of_spin_moments_μB": {"Np": 3.58}, "net_spin_moment_μB_per_formula_unit": 3.88}, "without_it_on_the_same_k_points": {"sizes_of_spin_moments_μB": {"Np": 3.71}, "net_spin_moment_μB_per_formula_unit": 4.0}, "list_of_orders": [{"order": "spins opposed in 2/3 of the Np–Np pairs at 7.09 Å and 2/3 at 7.85 Å", "energy_meV_per_magnetic_atom": -0.1}, {"order": "spins opposed in 2/3 of the Np–Np pairs at 7.09 Å and half at 7.85 Å", "energy_meV_per_magnetic_atom": -0.1}, {"order": "spins opposed in 2/3 of the Np–Np pairs at 7.09 Å and 1/3 at 7.85 Å", "energy_meV_per_magnetic_atom": 0.0}, {"order": "parallel spins", "energy_meV_per_magnetic_atom": 0}]}, "ground_state": {"method": "r²SCAN+U", "program": "dft", "energy_above_hull_meV_per_atom": 63}, "notes_on_the_results": {"notes": ["By their coarse meshes of k-points, the list's energies can be several meV off.", "The magnetic order is undecided, since the lowest states are too close to rank with confidence. One of them has opposed spins and no net moment, and the values are for another. The spins lie 7.1 Å or more apart and hardly couple, so they would be paramagnetic at all but the lowest temperatures.", "This is the lowest state found from six collinear starts. The list's distances and energies, per Np, are from rougher runs with fewer k-points, on the structure relaxed from parallel spins. The differences below zero are too small for those runs to tell, and the lowest had no final run. The gap depends on the order: in r²SCAN+U and on the same k-points, another state, with opposed spins and no net moment, has a gap that is 0.09 eV wider. The list leaves out further states, from 0.0 up.", "The electrons with a U may settle in several states, and this is the lowest that a search found in this cell."]}}